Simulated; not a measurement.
{"formula": "Ba2BiFeS5", "space_group": "Pnma", "property": "sound speeds, the Debye temperature, and rough estimates of the thermal conductivity", "method": {"name": "Christoffel's equation for sound, starting from the crystal as relaxed in r²SCAN+D3", "program": "dft", "run_in": "r²SCAN+D3", "by_quantity": ["Debye temperature, longitudinal speed of sound, transverse speed of sound: r²SCAN+D3, from the elastic constants"], "in_general": "The elastic constants, from strained cells in the ground state's own method, give the speeds and the Debye temperature. Cahill's model gives the conductivity of a glass, and Slack's formula a rough one for the crystal, with no scattering calculated and the anharmonicity guessed from Poisson's ratio. In our test on 51 measured crystals, with r²SCAN's elastic constants, Slack's was typically off by a factor of 2.6, either way. The ground state's own program gives the stresses. Our own scripts fit the elastic constants to them, and apply the published formulas."}, "values": {"longitudinal_sound_speed_of_a_polycrystal_in_km/s": 3.59, "shear_sound_speed_of_a_polycrystal_in_km/s": 2.06, "Debye_mean_of_the_sound_speeds_in_km/s": 2.25, "highest_sound_speed_in_any_direction_in_km/s": 4.12, "lowest_sound_speed_in_any_direction_in_km/s": 1.48, "acoustic_impedance_of_a_polycrystal_in_MRayl": 17.5, "Debye_temperature_from_the_elastic_constants_in_K": 225, "least_lattice_thermal_conductivity_at_300_K_by_Cahill's_model_in_W/(m_K)": 0.46, "lattice_thermal_conductivity_at_300_K_by_Slack's_formula_in_W/(m_K)": 1.1}, "structure": {"cell": {"a": 12.109, "b": 8.882, "c": 8.856}, "sites": [["Ba", "8d", 0.1773, 0.0095, 0.1143], ["Bi", "4c", 0.4851, 0.25, 0.9637], ["Fe", "4c", 0.4047, 0.25, 0.3262], ["S", "4c", 0.0043, 0.25, 0.9664], ["S", "4c", 0.2246, 0.25, 0.3818], ["S", "4c", 0.286, 0.25, 0.87], ["S", "8d", 0.0551, 0.5465, 0.6807]], "relaxed_in": "r²SCAN+D3", "starting_structure": "a measured one from the Crystallography Open Database"}, "notes_on_the_results": {"notes": ["Sound, from the elastic constants by the DFT code's r²SCAN+D3: in a polycrystal 3.59 km/s lengthwise and 2.06 in shear, from a bulk modulus of 35.4 GPa, a shear modulus of 20.6 GPa and a density of 4.88 g/cm³. Its acoustic impedance is 17.5 MRayl.", "The three waves' speeds in km/s are 3.91, 2.01 and 1.94 along a; 3.88, 2.63 and 2.01 along b; 2.97, 2.63 and 1.94 along c. Over all directions they range from 1.48 to 4.12.", "Debye temperature: 225 K, from a mean speed of 2.25 km/s, which is over the single crystal's directions and weights the slowest waves most.", "Cahill's model gives 0.46 W/(m K) at 300 K for the conductivity that its lattice would have as a glass, which is roughly the least that it could have.", "Slack's formula gives 1.1 W/(m K) at 300 K, for 36 atoms in the primitive cell and a Grüneisen parameter of 1.53, which is only guessed from Poisson's ratio, 0.26. No scattering of phonons was calculated."]}, "run_times": {"this_calculation": ["r²SCAN+D3 relaxation in a fixed cell for the elastic constants, 9 runs (72 atoms, 12 k-points, spin-polarised): from 1.9 min to 5.4 min (both of those: 5 steps) on 16 vCPUs, summing to 29 min."]}}